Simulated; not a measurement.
{"formula": "K3Sc2USe6", "space_group": "C2/m", "property": "effective masses", "method": {"name": "r²SCAN+rVV10 without spin–orbit coupling or phonons, as the bare bands' conductivity masses, averaged over each edge's carriers at 300 K", "program": "The DFT code and BoltzTraP2 26.3.1", "known_error": "We have no test on magnets or on bands as narrow as its holes', whose masses depend strongly on the functional, and whose real carriers often hop as small polarons."}, "notes": ["A carrier's mass is the harmonic mean over directions.", "The distance to the next band is the least at one k-point, among the states within 0.1 eV of the edge.", "The masses are averaged over magnetic domains.", "The moments are held in their order, which a real crystal may have lost at 300 K. Another order, even of nearly the same energy, can halve or double a heavy mass.", "Values are capped at 50 mₑ. A heavier mass is only rough, and the interpolation's noise can make it far too light.", "In reality an actinide's 5f bands are much changed by spin–orbit coupling and by correlation, which are left out, so the figures for any edge that is made of them are only a rough guide.", "The remaining notes are on the crystal's structure and ground state.", "A partly filled 5f shell has several states in r²SCAN, and a calculation can end in one that is up to 0.1 eV per atom above the lowest, with another gap and another ranking of the magnetic orders.", "The ground state's moments on uranium are the spins alone, without the orbital moments that spin–orbit coupling brings. The real moments on uranium, and their order, may be quite different, or they may vanish.", "r²SCAN puts the filled 5f levels of uranium too high and the empty ones too low, so the real gap may be much wider than r²SCAN's.", "r²SCAN+rVV10 can choose the wrong magnetic order, or give one to a crystal that really has none."], "caution": "Some of these results are doubtful; see the notes after them.", "structure": {"cell": {"a": 7.081, "b": 12.268, "c": 7.906, "beta": 107.45}, "sites": [["K", "2a", 0, 0, 0], ["K", "4g", 0, 0.3373, 0], ["Sc", "4h", 0, 0.1672, 0.5], ["U", "2d", 0, 0.5, 0.5], ["Se", "4i", 0.2159, 0, 0.7015], ["Se", "8j", 0.2435, 0.3243, 0.7028]], "relaxed_in": "r²SCAN+rVV10", "starting_structure": "a calculated one from the Alexandria database"}, "values": {"electron_mass_mₑ": 0.72, "electron_masses_by_direction_mₑ": {"along b": 0.61, "at 5° from the normal to the bc plane": 0.64, "at 5° from c": 1.1}, "electron_density_of_states_mass_mₑ": 1.1, "effective_density_of_conduction_states_at_300_K_per_cm3": 3.1e+19, "distance_to_the_next_conduction_band_of_its_spin_eV": 0.02, "hole_mass_mₑ": 20, "hole_masses_by_direction_mₑ": {"along b": 13, "along a": 14, "normal to the ab plane": "over 50"}, "hole_density_of_states_mass_mₑ": 15, "effective_density_of_valence_states_at_300_K_per_cm3": 1.5e+21, "distance_to_the_next_valence_band_of_its_spin_eV": 0.0}, "ground_state": {"method": "r²SCAN+rVV10", "program": "dft", "energy_above_hull_meV_per_atom": 13, "magnetic_order": "antiferromagnetic", "kind_of_order_is_decided_in_this_method": false}, "notes_on_the_results": {"notes": ["Holes: 13.0 mₑ along b, 14.2 along a and 200 normal to the ab plane, with a harmonic mean of 19.6. Their density-of-states mass, with all bands and valleys, is 15.3 mₑ. At the edge's own wavevector, the next band of its spin lies 0.05 eV lower. Among the states within 0.1 eV of the edge, that vertical distance falls to zero.", "The gap of these bands, 0.29 eV, is well under HSE06's, 1.12, so their edges may be other states than the real ones, or have other shapes.", "The magnetic cell is twice as large as the crystal's primitive cell. That folds the bands, so the next band can be the same one, brought from another wavevector.", "A check of the slopes at some points suggests that the interpolation makes the holes about 9% too heavy.", "The remaining notes are on the crystal's structure and ground state.", "The magnetic order is undecided, since the lowest states are too close to rank with confidence.", "The gap depends on the order: in r²SCAN+rVV10 and on the same k-points, another state, with a net moment of 3.0 μB per formula unit, has no gap."]}, "run_times": {"this_property": ["r²SCAN+rVV10 single point with band energies, 6 runs (24 atoms, 144 k-points, spin-polarised): from 11 min (bands at 287 k-points) to 16 min (bands at 320 k-points) on 16 vCPUs (Intel Xeon), summing to 88 min.", "BoltzTraP2, band interpolation and Boltzmann transport (24 atoms, 16 bands, 607 irreducible k-points): 26 s on 4 vCPUs (AMD EPYC).", "Together these used 23 vCPU-hours."]}}